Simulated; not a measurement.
{"formula": "Zr6FeIn2", "space_group": "P-62m", "property": "plasma frequency and Fermi velocity", "method": {"name": "r²SCAN", "program": "The DFT code and BoltzTraP2 26.3.1", "known_error": "In our tests on 28 metals, its plasma frequencies missed the measured ones by 13% in the median and were mostly too high, most of all in the magnets Fe and FeSn, at 1.7 and 2.6 times the measured."}, "notes": ["BoltzTraP2 interpolated the bands from 672 irreducible k-points. The sums over the Fermi surface are at 300 K, without spin–orbit coupling. The plasma frequency is Drude's, unscreened. All electrons are taken to have one mean free path λ, which isn't calculated. Correlations that make electrons heavier are left out.", "These are the figures of the magnetic order that is given, and can change much with that order.", "The remaining notes are on the crystal's structure and ground state.", "r²SCAN puts the magnetic metals Cr, Fe and Co too low in energy beside many of their compounds, so one that has been made can seem unstable, most of all where that element is among its competing phases.", "r²SCAN can give a metal moments that are too large, or that the real one lacks, and can choose the wrong order."], "caution": "Some of these results are doubtful; see the notes after them.", "values": {"plasma_frequency_eV": 2.74, "rms_fermi_velocity_1e5_m_per_s": 2.87, "resistivity_times_mean_free_path_1e-16_ohm_m2": 22.3, "lowest_plasma_frequency_eV": 1.2, "highest_plasma_frequency_eV": 4.42, "resistivity_times_mean_free_path_along_best_axis_1e-16_ohm_m2": 9.56, "resistivity_times_mean_free_path_along_worst_axis_1e-16_ohm_m2": 66.7}, "structure": {"cell": {"a": 8.15, "c": 3.396}, "sites": [["Zr", "3f", 0.3847, 0, 0], ["Zr", "3g", 0.7573, 0, 0.5], ["Fe", "1a", 0, 0, 0], ["In", "2d", "1/3", "2/3", 0.5]], "relaxed_in": "r²SCAN", "starting_structure": "a calculated one from the Alexandria database"}, "ground_state": {"method": "r²SCAN", "program": "dft", "energy_above_hull_meV_per_atom": 53, "magnetic_order": "antiferromagnetic"}, "notes_on_the_results": {"notes": ["The plasma frequency is 1.20 eV in the ab plane and 4.42 along c, with a root mean square of 2.74. On their own k-mesh, these sums have 0.75 states per eV and atom at the Fermi level.", "The resistivity times λ is 66.7 × 10⁻¹⁶ Ω m² in the ab plane and 9.56 along c, with a harmonic mean of 22.3.", "Its free electrons move almost only along one direction. Such a metal often opens a gap by a Peierls distortion, which needs a larger cell or less symmetry than the relaxation allows."]}, "run_times": {"this_property": ["r²SCAN single point with band energies, 8 runs (18 atoms, 240 k-points, spin-polarised): from 78 s (bands at 112 k-points) to 3.6 min (bands at 320 k-points) on 16 vCPUs (AMD EPYC), summing to 19 min.", "BoltzTraP2, band interpolation and Boltzmann transport, 4 runs (18 atoms, 34 bands): from 6 s (48 irreducible k-points) to 7 s (672 irreducible k-points) on 4 vCPUs (AMD EPYC), summing to 26 s.", "Together these used 5.0 vCPU-hours."]}}